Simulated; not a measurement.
{"material": "amorphous SiO₂/largely crystalline HfO₂ with an oxide layer of 50% La and 50% Tm", "family": "dipole layers between amorphous silica and largely crystalline hafnia", "design": {"dopant": "La", "codopant": "Tm", "share": 50}, "added_cations_1e14_per_cm2": {"La": 3.63, "Tm": 3.63}, "method": "Learned potentials made this structure. NEP89 quenched the two films, and PET-MAD relaxed them, and then, with every mass set to 25 u, melted the middle of the stack at 5000 K, held it at 3200 K for 4.5 ps, cooled it to 1400 K in 9 ps and then to 100 K, and relaxed it. r²SCAN in our DFT code at 500 eV (PAW, Γ point, dipole correction) then relaxed it for up to 12 steps, towards 0.12 eV/Å. Atoms tagged 0 stayed where the potentials put them, and those tagged 2 moved as one body. The undoped stacks' and crystalline oxides' values were calculated beforehand in our DFT code, with the same PAW files. A threshold shift is the vacuum step of a blank, which is the same stack with a layer of HfO₂, less this stack's. The learned potential is poor for open 4f shells, so it melted Lu in place of Tm, and only the DFT relaxation tells the two apart. There Tm is trivalent, with its 4f electrons held in the core, so their levels are left out of the gap.", "check_against_measurements": "This method missed its check: for six elements, differences between mean shifts were 0.32 V off, where 0.25 was allowed and predicting no change gives 0.44. That supports a large change's direction, and not its size. The other quantities are unchecked. No measured shift was compared for Tm.", "limits": "There is no silicon channel, gate metal or fixed charge, and the layer was put at the interface by hand. The potentials have no explicit long-range electrostatics. PET-MAD's energies favour large dipoles more than r²SCAN's do, so it probably exaggerates differences between layers. The slab's free faces can set its gap. The melt's height is fixed by an assumed volume for each oxide, which the added thickness mostly repeats.", "note": "This is one small glass. Its step scatters from glass to glass by 0.6 to 1.2 V, depending on the layer, so only the mean of many is a prediction. A state's shares are as our DFT code divides it among the atoms, and another division would give other shares.", "caution": "Some of these results are doubtful; see the notes after them.", "zero_of_the_shifts": "The blank only adds HfO₂ to HfO₂, which should shift nothing, yet its vacuum step lies 0.26 ± 0.05 V from that of the stack with no layer, for an unknown cause. So the zero of these shifts is unsure by about that much, and those from the blank were mostly more negative than the measured ones.", "threshold_shift_of_all_cells_V": {"mean": -0.441, "standard_error": 0.075, "cells": 128, "mean_from_the_stack_with_no_layer": -0.177}, "r2SCAN": {"vacuum_step_hafnia_less_silica_eV": -1.618, "slab_gap_eV": 4.024, "highest_filled_state_shares": {"O": 0.93, "Si": 0.02, "Hf": 0.0, "Tm": 0.01, "La": 0.04}, "lowest_empty_state_shares": {"O": 0.39, "Si": 0.0, "Hf": 0.43, "Tm": 0.0, "La": 0.19}, "threshold_shift_V": 0.267, "largest_force_left_eV_per_angstrom": 0.08, "dopants": {"La": {"effective_coordination_number": 4.31, "oxygen_bond_angstrom": 2.38, "share_of_its_oxygens_on_Si": 0.5, "share_of_its_oxygens_on_Hf": 0.56}, "Tm": {"effective_coordination_number": 4.96, "oxygen_bond_angstrom": 2.187, "share_of_its_oxygens_on_Si": 0.67, "share_of_its_oxygens_on_Hf": 0.44}}, "Si_O_Si_bridges": 38, "oxygens_on_one_Si": 20, "O_O_bonds": 0}, "structure_from_the_learned_potentials": {"cell_angstrom": [10.5, 10.5, 29.0], "elements": "O O O O Si O O Si O Si O Si O O O O O Si Si O O Si Si Si O Si O O O Si O O O Si Si O O O Si O Si O O Si O Si O O Si O O O O O Si O O O O O O Si O Si Si O O O Si O O Si O O Hf O O O O O Hf O Hf Hf O O O Hf Hf O Hf Hf O O Hf Hf O O O O O O O O O Hf O O Hf Hf O O O O O O O Hf O O O Hf Hf Hf O Hf Hf O O O Hf O O O Hf O O O Hf O Hf O Hf O Tm O O O La La O Tm O O La O Tm La O O O O Tm O", "tags": "11101010110011101010101001111111010100000111000000000001100111001111000111221212221211212222211111112212122121221211212111211122221221122111212211111111111111111111", "positions_angstrom": [[5.174, 3.554, 11.108], [7.494, 8.207, 9.685], [8.852, 6.112, 9.468], [5.884, 2.443, 5.513], [0.623, 0.047, 10.782], [0.564, 1.267, 5.428], [5.562, 9.099, 11.512], [8.22, 1.629, 8.313], [9.814, 7.547, 11.642], [1.454, 6.239, 14.913], [4.979, 0.571, 7.279], [3.121, 4.092, 7.696], [7.052, 6.982, 12.039], [0.525, 9.393, 9.634], [8.553, 10.443, 14.356], [8.508, 2.124, 5.274], [7.069, 0.522, 16.561], [9.2, 8.319, 5.891], [1.403, 8.178, 9.04], [8.0, 7.351, 5.285], [5.513, 0.751, 9.928], [5.835, 0.018, 8.532], [6.398, 7.828, 10.855], [1.862, 1.843, 8.791], [3.276, 1.653, 5.645], [4.352, 7.821, 9.042], [8.353, 2.011, 9.885], [3.403, 4.7, 9.208], [2.802, 3.73, 11.721], [3.712, 3.562, 10.372], [2.628, 6.248, 16.042], [0.838, 6.762, 9.603], [7.012, 6.582, 7.562], [10.08, 6.368, 10.579], [3.934, 6.487, 6.183], [2.932, 8.303, 9.62], [9.583, 1.3, 7.51], [5.411, 6.386, 5.489], [4.66, 1.943, 6.463], [0.157, 7.94, 5.241], [6.974, 6.236, 5.96], [0.44, 4.914, 15.058], [3.205, 2.148, 9.695], [8.479, 1.378, 11.393], [1.915, 0.639, 7.699], [9.534, 1.0, 5.907], [1.792, 3.168, 7.828], [2.84, 7.321, 5.324], [8.152, 7.243, 8.522], [7.395, 0.229, 8.125], [2.162, 9.77, 5.438], [4.149, 7.168, 7.625], [7.429, 4.682, 5.642], [3.195, 5.057, 6.408], [1.643, 8.293, 5.821], [1.962, 6.192, 13.403], [5.198, 6.956, 10.137], [9.048, 9.944, 5.639], [7.467, 2.858, 7.555], [10.145, 4.98, 11.417], [8.494, 2.595, 12.478], [7.359, 9.972, 15.334], [4.41, 3.12, 7.552], [1.981, 0.748, 6.054], [5.656, 0.236, 11.455], [0.789, 1.458, 9.93], [5.332, 9.032, 8.674], [1.732, 10.163, 11.861], [7.337, 3.072, 5.947], [9.196, 7.953, 7.494], [1.437, 8.235, 7.418], [1.532, 1.988, 14.734], [0.429, 2.294, 13.534], [0.526, 8.418, 20.114], [2.27, 0.507, 23.331], [0.517, 6.905, 23.755], [5.835, 6.343, 16.365], [2.273, 9.753, 21.747], [7.355, 3.213, 19.938], [5.77, 9.761, 21.743], [9.269, 0.508, 23.329], [5.77, 7.234, 21.944], [9.436, 9.64, 19.615], [5.77, 0.51, 23.327], [4.168, 3.403, 20.049], [8.399, 5.759, 16.757], [5.77, 1.984, 21.937], [7.604, 2.237, 18.149], [7.521, 8.347, 22.227], [7.52, 4.465, 23.7], [5.77, 5.76, 23.332], [0.521, 3.093, 22.229], [4.021, 4.464, 23.703], [0.501, 5.72, 17.899], [7.412, 7.366, 17.613], [6.856, 4.785, 15.521], [4.265, 1.656, 16.436], [3.682, 0.229, 18.69], [5.652, 8.695, 17.842], [8.002, 5.477, 14.069], [0.52, 4.463, 23.7], [9.27, 7.229, 21.934], [0.942, 9.979, 17.783], [7.523, 6.907, 23.754], [7.486, 8.994, 20.029], [7.521, 3.097, 22.226], [2.27, 7.226, 21.941], [9.157, 8.246, 18.13], [4.019, 8.345, 22.231], [9.928, 4.494, 16.819], [7.52, 9.715, 23.702], [0.518, 9.712, 23.697], [6.954, 6.243, 19.158], [2.27, 1.976, 21.939], [9.673, 3.11, 18.246], [5.88, 3.898, 13.993], [4.018, 6.906, 23.759], [5.889, 4.654, 19.56], [9.271, 1.979, 21.939], [2.249, 0.556, 14.614], [5.895, 3.522, 17.788], [0.507, 1.498, 18.166], [4.019, 3.096, 22.229], [4.038, 7.18, 17.1], [5.986, 1.062, 18.855], [2.193, 9.54, 19.548], [2.27, 5.756, 23.332], [5.769, 4.512, 21.745], [4.019, 1.656, 23.755], [4.021, 9.714, 23.704], [4.111, 2.215, 18.342], [7.519, 1.658, 23.752], [9.268, 9.756, 21.744], [4.027, 8.663, 20.199], [5.638, 9.744, 19.651], [9.271, 4.506, 21.743], [0.52, 1.654, 23.758], [2.471, 7.787, 18.354], [4.94, 10.338, 16.523], [5.82, 9.945, 14.732], [9.27, 5.759, 23.326], [0.722, 0.614, 19.957], [0.521, 8.342, 22.226], [2.272, 4.505, 21.748], [9.084, 1.957, 14.484], [3.7, 8.869, 15.962], [0.489, 7.556, 15.176], [0.451, 2.086, 16.019], [7.23, 4.611, 11.981], [2.241, 5.208, 19.389], [7.169, 0.562, 11.856], [4.25, 2.843, 13.176], [7.743, 8.444, 15.743], [2.595, 3.181, 14.443], [3.145, 9.464, 13.426], [2.125, 2.773, 18.349], [1.102, 4.284, 12.804], [8.93, 7.678, 13.655], [9.674, 0.306, 11.496], [4.552, 0.817, 12.474], [4.255, 5.744, 18.648], [8.157, 3.201, 16.079], [0.597, 7.892, 17.303], [8.971, 0.736, 18.517]]}, "structure_after_r2SCAN": {"cell_angstrom": [10.5, 10.5, 29.0], "elements": "O O O O Si O O Si O Si O Si O O O O O Si Si O O Si Si Si O Si O O O Si O O O Si Si O O O Si O Si O O Si O Si O O Si O O O O O Si O O O O O O Si O Si Si O O O Si O O Si O O Hf O O O O O Hf O Hf Hf O O O Hf Hf O Hf Hf O O Hf Hf O O O O O O O O O Hf O O Hf Hf O O O O O O O Hf O O O Hf Hf Hf O Hf Hf O O O Hf O O O Hf O O O Hf O Hf O Hf O Tm O O O La La O Tm O O La O Tm La O O O O Tm O", "tags": "11101010110011101010101001111111010100000111000000000001100111001111000111221212221211212222211111112212122121221211212111211122221221122111212211111111111111111111", "positions_angstrom": [[5.304, 3.465, 11.023], [7.516, 8.211, 9.679], [8.863, 6.087, 9.422], [5.884, 2.443, 5.513], [0.528, 0.055, 10.67], [0.564, 1.267, 5.428], [5.594, 9.101, 11.49], [8.22, 1.629, 8.313], [9.903, 7.588, 11.478], [1.809, 6.516, 14.572], [4.979, 0.571, 7.279], [3.121, 4.092, 7.696], [7.111, 6.984, 12.01], [0.514, 9.385, 9.549], [8.954, 10.529, 14.018], [8.508, 2.124, 5.274], [7.497, 0.82, 16.08], [9.2, 8.319, 5.891], [1.436, 8.181, 9.021], [8.0, 7.351, 5.285], [5.497, 0.743, 9.918], [5.835, 0.018, 8.532], [6.421, 7.83, 10.848], [1.862, 1.843, 8.791], [3.276, 1.653, 5.645], [4.373, 7.823, 9.039], [8.309, 2.074, 9.863], [3.442, 4.654, 9.222], [2.971, 3.653, 11.73], [3.816, 3.484, 10.351], [2.96, 6.491, 15.726], [0.898, 6.727, 9.505], [7.012, 6.582, 7.562], [10.132, 6.363, 10.466], [3.934, 6.487, 6.183], [2.956, 8.326, 9.624], [9.583, 1.3, 7.51], [5.411, 6.386, 5.489], [4.66, 1.943, 6.463], [0.157, 7.94, 5.241], [6.974, 6.236, 5.96], [0.628, 5.344, 14.75], [3.211, 2.099, 9.684], [8.442, 1.4, 11.347], [1.915, 0.639, 7.699], [9.534, 1.0, 5.907], [1.792, 3.168, 7.828], [2.84, 7.321, 5.324], [8.152, 7.243, 8.522], [7.395, 0.229, 8.125], [2.162, 9.77, 5.438], [4.149, 7.168, 7.625], [7.429, 4.682, 5.642], [3.195, 5.057, 6.408], [1.643, 8.293, 5.821], [2.318, 6.367, 13.076], [5.222, 6.954, 10.131], [9.048, 9.944, 5.639], [7.467, 2.858, 7.555], [10.217, 5.005, 11.326], [8.556, 2.635, 12.392], [7.734, 10.127, 14.972], [4.41, 3.12, 7.552], [1.981, 0.748, 6.054], [5.645, 0.238, 11.444], [0.738, 1.486, 9.879], [5.359, 9.02, 8.651], [1.595, 10.2, 11.79], [7.337, 3.072, 5.947], [9.196, 7.953, 7.494], [1.437, 8.235, 7.418], [1.647, 2.188, 14.529], [0.549, 2.472, 13.338], [0.882, 8.751, 19.71], [2.606, 0.844, 22.897], [0.854, 7.242, 23.321], [6.108, 6.631, 16.061], [2.609, 10.091, 21.313], [7.661, 3.562, 19.547], [6.107, 10.098, 21.31], [9.605, 0.845, 22.895], [6.106, 7.571, 21.51], [9.792, 9.956, 19.185], [6.106, 0.848, 22.894], [4.5, 3.666, 19.599], [8.642, 6.053, 16.486], [6.106, 2.321, 21.504], [7.958, 2.564, 17.821], [7.857, 8.685, 21.793], [7.857, 4.802, 23.266], [6.106, 6.097, 22.898], [0.858, 3.43, 21.795], [4.357, 4.802, 23.27], [0.774, 6.09, 17.521], [7.737, 7.677, 17.344], [6.985, 4.923, 15.369], [4.697, 1.982, 15.887], [3.998, 0.579, 18.18], [5.966, 9.028, 17.437], [8.227, 5.409, 13.884], [0.856, 4.8, 23.266], [9.607, 7.566, 21.5], [1.182, 10.313, 17.47], [7.859, 7.245, 23.32], [7.808, 9.317, 19.566], [7.857, 3.434, 21.792], [2.606, 7.563, 21.507], [9.506, 8.539, 17.761], [4.355, 8.683, 21.797], [10.17, 4.83, 16.519], [7.857, 10.052, 23.268], [0.855, 10.05, 23.264], [7.246, 6.572, 18.886], [2.606, 2.313, 21.506], [10.053, 3.502, 18.032], [5.978, 4.039, 13.909], [4.354, 7.243, 23.325], [6.168, 4.982, 19.176], [9.607, 2.316, 21.506], [2.46, 0.823, 14.432], [6.198, 3.902, 17.346], [0.818, 1.886, 17.869], [4.356, 3.434, 21.795], [4.37, 7.49, 16.74], [6.301, 1.407, 18.387], [2.534, 9.896, 19.138], [2.606, 6.094, 22.899], [6.106, 4.849, 21.312], [4.356, 1.993, 23.321], [4.358, 10.052, 23.27], [4.438, 2.555, 17.822], [7.855, 1.995, 23.319], [9.604, 10.094, 21.31], [4.369, 9.047, 19.77], [5.975, 10.104, 19.218], [9.607, 4.843, 21.309], [0.856, 1.992, 23.324], [2.791, 8.117, 17.983], [5.269, 10.606, 16.067], [6.203, 10.064, 14.393], [9.606, 6.096, 22.893], [1.075, 0.962, 19.617], [0.857, 8.68, 21.792], [2.608, 4.842, 21.314], [9.215, 2.084, 14.365], [3.973, 9.156, 15.607], [0.99, 7.946, 14.749], [0.568, 2.288, 15.795], [7.297, 4.604, 11.815], [2.511, 5.549, 18.954], [7.115, 0.669, 11.874], [4.358, 2.8, 13.295], [8.075, 8.624, 15.474], [2.644, 3.454, 14.386], [3.015, 9.46, 13.244], [2.472, 3.124, 17.874], [1.285, 4.44, 12.643], [9.136, 7.544, 13.521], [9.556, 0.254, 11.31], [4.512, 0.793, 12.429], [4.559, 6.086, 18.315], [8.444, 3.469, 15.938], [0.949, 8.245, 16.9], [9.287, 1.092, 18.175]]}, "notes_on_the_results": {"known_limit": "Where our DFT code holds a lanthanide's 4f shell in the core, it uses pslibrary's PAW files with an added f projector. That projector was set by agreement with VASP, so a repeat in VASP isn't wholly independent. "}, "run_times": ["melt and quench of 2 cells with the learned potential PET-MAD, 64 runs (164 atoms): 2,121 to 5,505 s each on 4 vCPUs (AMD EPYC, Intel Xeon).", "r²SCAN relaxation in our DFT code, 128 runs (164 atoms): 119 to 1,366 s each on 16 vCPUs (AMD EPYC, Intel Xeon).", "HSE06 single point in our DFT code, 4 runs (164 atoms): 464 to 1,400 s each on 16 vCPUs (AMD EPYC, Intel Xeon)."]}